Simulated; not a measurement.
{"formula": "CaZn3(CO3)4", "space_group": "R32", "property": "Seebeck coefficient against doping and temperature", "of": {"carriers": "holes"}, "method": {"name": "Boltzmann equation at a constant relaxation time, on r²SCAN's bands with spin–orbit coupling", "program": "The DFT code and BoltzTraP2 26.3.1", "known_error": "In our only tests with gaps over 1 eV in r²SCAN, on three oxides and TiCoSb, whose gaps reach 2.2 eV, it fell short of all 14 measured coefficients, typically by a third."}, "notes": ["BoltzTraP2 interpolated the bands from 103 k-points that symmetry leaves distinct, and misses further points near the edges by about 1 meV.", "Each mass is that of one parabolic band with as many holes and the same conductivity or Seebeck coefficient.", "The values without an axis are for grains of all orientations side by side.", "While one sign of carrier conducts, the coefficient depends on how the relaxation time changes with energy, and not on its length. The second set of values has scattering in proportion to the density of states, which in doped crystals missed measurements by more, nearly always falling short, and sometimes had the wrong sign.", "Doping only moves the Fermi level in the static crystal's bands, which is crude at 10²¹ per cm³. Phonon drag and polarons are left out, and whether the crystal can be so doped or so heated isn't calculated.", "The remaining notes are on the crystal's structure and ground state.", "The gap in r²SCAN is typically 20 to 30% too narrow, by our tests."], "caution": "Some of these results are doubtful; see the notes after them.", "values": {"net_doping_per_cm3": [1e+18, 1e+19, 1e+20, 1e+21], "seebeck_coefficient_microvolt_per_K": {"300 K": [664, 467, 276, 121], "600 K": [762, 564, 367, 179], "900 K": [805, 607, 409, 214]}, "seebeck_coefficient_with_scattering_by_density_of_states_microvolt_per_K": {"300 K": [581, 384, 197, 78], "600 K": [706, 508, 314, 149], "900 K": [767, 569, 372, 187]}, "seebeck_coefficient_by_axis_microvolt_per_K": {"a": {"300 K": [663, 466, 275, 122], "600 K": [763, 565, 368, 180], "900 K": [806, 608, 410, 215]}, "c": {"300 K": [669, 471, 279, 119], "600 K": [760, 561, 364, 174], "900 K": [799, 601, 403, 207]}}, "conductivity_over_relaxation_time_1e18_per_ohm_m_s": {"300 K": [0.0083, 0.083, 0.81, 7.2], "600 K": [0.0071, 0.071, 0.7, 6.6], "900 K": [0.0064, 0.064, 0.64, 6.2]}, "conductivity_over_relaxation_time_by_axis_1e18_per_ohm_m_s": {"a": {"300 K": [0.01, 0.1, 1.0, 8.9], "600 K": [0.0088, 0.088, 0.88, 8.3], "900 K": [0.0081, 0.081, 0.8, 7.7]}, "c": {"300 K": [0.0042, 0.042, 0.41, 3.7], "600 K": [0.0036, 0.036, 0.36, 3.3], "900 K": [0.0032, 0.032, 0.32, 3.0]}}, "fermi_level_below_the_valence_band_top_eV": {"300 K": [-0.13, -0.07, -0.01, 0.08], "600 K": [-0.33, -0.21, -0.09, 0.05], "900 K": [-0.54, -0.37, -0.18, 0.01]}, "conductivity_mass_in_electron_masses": {"300 K": [3.4, 3.4, 3.5, 3.9], "600 K": [4.0, 4.0, 4.0, 4.2], "900 K": [4.4, 4.4, 4.4, 4.6]}, "seebeck_mass_in_electron_masses": {"300 K": [3.8, 3.8, 3.9, 4.6], "600 K": [4.0, 4.0, 4.0, 4.0], "900 K": [3.7, 3.7, 3.7, 3.6]}, "highest_power_factor_over_relaxation_time_1e10_W_per_m_K2_s": {"300 K": 11, "600 K": 21, "900 K": 28}, "doping_at_that_power_factor_per_cm3": {"300 K": 9e+20, "600 K": 1e+21, "900 K": 1e+21}, "seebeck_coefficient_at_that_power_factor_microvolt_per_K": {"300 K": 128, "600 K": 179, "900 K": 214}, "gap_of_these_bands_eV": 4.61}, "structure": {"cell": {"a": 9.53, "c": 7.807}, "sites": [["Ca", "3a", 0, 0, 0], ["Zn", "9d", 0.5379, 0, 0], ["C", "3b", 0, 0, 0.5], ["C", "9e", 0.4581, 0, 0.5], ["O", "9e", 0.5932, 0, 0.5], ["O", "9e", 0.8651, 0, 0.5], ["O", "18f", 0.0076, 0.2054, 0.1807]], "relaxed_in": "r²SCAN", "starting_structure": "a calculated one from the Alexandria database"}, "ground_state": {"method": "r²SCAN", "program": "dft", "energy_above_hull_meV_per_atom": 16, "magnetic_order": "none"}, "notes_on_the_results": {"notes": ["The bands have a gap of 4.61 eV, against a gap of 4.61 eV without spin–orbit coupling.", "Within 0.3 eV of their top, the valence bands have maxima at the zone-boundary point k = (0, 1, 0.5) (one valley), at a point near k = (0, 1, 0.33) (2 valleys, 0.27 eV lower) and at the zone-boundary point k = (0, 1, 0.5) (one valley, 0.29 eV lower). Here k is in the reciprocal axes of the conventional cell. Valleys with a barrier of under 15 meV between them count as one.", "The highest power factor is sought among the dopings of 10¹⁷ to 10²¹ per cm³ that give the coefficient the carriers' own sign, and leave the Fermi level within 0.5 eV of the gap. At 600 and 900 K it is still rising at one of those limits."]}, "run_times": {"this_property": ["r²SCAN+SOC single point with band energies, 2 runs (20 atoms, 54 k-points): 16 s (bands at 29 k-points) and 80 s (bands at 110 k-points) on 16 vCPUs.", "BoltzTraP2, band interpolation and Boltzmann transport (20 atoms, 18 bands, 103 irreducible k-points): 5 s on 4 vCPUs (AMD EPYC).", "BoltzTraP2, band interpolation and search for valleys (20 atoms, 18 bands, 103 irreducible k-points): 2 s on 4 vCPUs (AMD EPYC).", "Together these used 26 vCPU-minutes."]}}